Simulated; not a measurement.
{"formula": "PuBr2F4", "space_group": "P-1", "property": "band gap", "method": {"name": "HSE06, without phonons or spin–orbit coupling", "program": "dft"}, "notes": ["HSE06 exaggerates a metal's splitting of the spins, and can make a half-metal of one that really has no such gap, or no moments.", "The calculation keeps the crystal's symmetry, so it could miss a gap that needs orbitals or charges to order, or atoms to pair.", "The remaining notes are on the crystal's structure and ground state.", "A partly filled 5f shell has several states in r²SCAN, and a calculation can end in one that is up to 0.1 eV per atom above the lowest, with another gap and another ranking of the magnetic orders.", "r²SCAN+rVV10 can give a metal moments that are too large, or that the real one lacks, and can choose the wrong order."], "caution": "Some of these results are doubtful; see the notes after them.", "structure": {"cell": {"a": 3.811, "b": 3.873, "c": 10.1, "alpha": 77.22, "beta": 89.09, "gamma": 87.93}, "sites": [["Pu", "1a", 0, 0, 0], ["Br", "2i", 0.0193, 0.4583, 0.3916], ["F", "2i", -0.0308, 0.5784, 0.8773], ["F", "2i", 0.5052, 0.8965, 0.1232]], "relaxed_in": "r²SCAN+rVV10", "starting_structure": "a calculated one from the Alexandria database"}, "values": {"band_gap_eV": 0.0, "gap_of_one_spin_eV": 1.93}, "ground_state": {"method": "r²SCAN+rVV10", "program": "dft", "energy_above_hull_meV_per_atom": 83, "band_gap_eV": 0.0, "band_gap_with_spin_orbit_eV": 0.0, "magnetic_order": "ferromagnetic", "kind_of_order_is_decided_in_this_method": false}, "notes_on_the_results": {"notes": ["It is a half-metal in HSE06: the minority spin has a gap of 1.93 eV, with the Fermi level about 0.1 eV above the gap's lower edge.", "In r²SCAN+rVV10 it isn't a half-metal.", "The remaining notes are on the crystal's structure and ground state.", "The ground state's moments on plutonium are the spins alone, without the orbital moments that spin–orbit coupling brings. The real moments on plutonium, and their order, may be quite different, or they may vanish.", "The magnetic order is undecided, since the lowest states are too close to rank with confidence.", "r²SCAN puts the filled 5f levels of plutonium too high and the empty ones too low, which can close a gap, and then makes its magnetic order unreliable. Such salts are usually insulators, so the real crystal may well have a gap."], "on_the_method": {"known_error": "In our tests HSE06 and r²SCAN disagreed on which magnets are half-metals, as on Co₂MnSi and Co₂FeSi, and we have no test of one spin's gap against measurement."}}, "run_times": {"this_property": ["HSE06 single point with band energies, 2 runs (7 atoms, 112 k-points, bands at 5 k-points, spin-polarised): 6.5 to 14 min each on 16 vCPUs (Intel Xeon).", "PBEsol+U single point, 3 runs (7 atoms, 18 k-points, spin-polarised): 12 to 64 s each on 4 vCPUs (Intel Xeon), summing to 91 s.", "PBEsol+U search for the lowest filling of the orbitals (7 atoms, 18 k-points, spin-polarised, light settings): 71 s on 4 vCPUs (Intel Xeon).", "Together these used 5.7 vCPU-hours."]}}